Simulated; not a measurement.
{"formula": "ScZr4TiSi4", "space_group": "P4/m", "property": "plasma frequency and Fermi velocity", "method": {"name": "r²SCAN", "program": "The DFT code and BoltzTraP2 26.3.1", "known_error": "In our tests on 28 metals, its plasma frequencies missed the measured ones by 13% in the median and were mostly too high, most of all in the magnets Fe and FeSn, at 1.7 and 2.6 times the measured."}, "notes": ["BoltzTraP2 interpolated the bands from 1150 irreducible k-points. The sums over the Fermi surface are at 300 K, without spin–orbit coupling, averaged over magnetic domains. The plasma frequency is Drude's, unscreened. All electrons are taken to have one mean free path λ, which isn't calculated. Correlations that make electrons heavier are left out.", "These are the figures of the magnetic order that is given, and can change much with that order.", "The remaining notes are on the crystal's structure and ground state.", "r²SCAN can give a metal moments that are too large, or that the real one lacks, and can choose the wrong order."], "structure": {"cell": {"a": 6.974, "c": 3.757}, "sites": [["Sc", "1a", 0, 0, 0], ["Zr", "4k", 0.1776, 0.3323, 0.5], ["Ti", "1c", 0.5, 0.5, 0], ["Si", "4j", 0.1263, 0.6224, 0]], "relaxed_in": "r²SCAN", "starting_structure": "a calculated one, made by putting other elements into a structure from the Materials Project or the Crystallography Open Database and relaxing it with the learned potential PET-OMat"}, "values": {"plasma_frequency_eV": 1.91, "rms_fermi_velocity_1e5_m_per_s": 2.21, "resistivity_times_mean_free_path_1e-16_ohm_m2": 32.5, "lowest_plasma_frequency_eV": 1.82, "highest_plasma_frequency_eV": 1.95, "resistivity_times_mean_free_path_along_best_axis_1e-16_ohm_m2": 31.8, "resistivity_times_mean_free_path_along_worst_axis_1e-16_ohm_m2": 34.1, "spin_polarisation_of_current_percent": 13}, "ground_state": {"method": "r²SCAN", "program": "dft", "energy_above_hull_meV_per_atom": 28, "magnetic_order": "ferrimagnetic"}, "notes_on_the_results": {"notes": ["The plasma frequency is 1.95 eV in the ab plane and 1.82 along c, with a root mean square of 1.91.", "The resistivity times λ is 31.8 × 10⁻¹⁶ Ω m² in the ab plane and 34.1 along c, with a harmonic mean of 32.5.", "The mean plasma frequency is 1.43 eV for the majority spin and 1.26 eV for the minority spin, which add in squares. In these sums the two spins have 0.31 and 0.21 states per eV and atom, with root-mean-square velocities of 2.16 and 2.28 × 10⁵ m/s. With one relaxation time, the current's spin polarisation is 13%, in favour of the majority spin."]}, "run_times": {"this_property": ["r²SCAN single point with band energies, 9 runs (20 atoms, 256 k-points, spin-polarised): from 62 s (bands at 60 k-points) to 2.7 min (bands at 320 k-points) on 16 vCPUs (AMD EPYC), summing to 18 min.", "BoltzTraP2, band interpolation and Boltzmann transport, 4 runs (20 atoms, 21 bands): from 3 s (60 irreducible k-points) to 10 s (1,150 irreducible k-points) on 4 vCPUs (Intel Xeon), summing to 21 s.", "Together these used 4.7 vCPU-hours."]}}